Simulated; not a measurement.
{"material": "InSe on PtTeS", "family": "stacked monolayers of unlike semiconductors", "design": {"first": "PtTeS", "second": "InSe"}, "what": "The band offsets of one monolayer on another. The barrier for an electron is the second sheet's conduction edge less the first's, and for a hole the first's valence edge less the second's. Where a sheet's two faces are of different elements, the one named last faces the other sheet. A polar sheet's free structure may be given either way up. No sheet's stability was tested. Structures are Cartesian, in Å.", "method": "Each free sheet is relaxed in r²SCAN+rVV10 within its structure type, after a rough relaxation in PBEsol. Its band edges against the vacuum are HSE06's, with r²SCAN's shift by spin–orbit coupling. A slightly strained common cell, relaxed in r²SCAN+rVV10, adds the dipole that joining makes. It stands for a twisted or incommensurate stack, on which the spacing and binding depend. The sheets' mixing of states and screening of each other are left out, as are excitons, and an alloy is one ordered cell. All is in VASP, without spin polarisation.", "check_against_measurements": {"summary": "No barrier for electrons was scored against a measurement in this family. Five between dichalcogenides of Mo, W or Pt were missed by 0.07 eV on average (Baranowski 2017, Li 2021, Catanzaro 2023, Zhao 2024, Zhang 2025). The one that was found for another sheet, from MoS₂ into BN, is converted from two measurements for holes that disagree (Xing 2020, Huberich 2026), and the calculation is 1.3 eV under their mean. The barrier for holes failed its check, mostly through doubtful measurements that it missed by up to 2.8 eV, as from WSe₂ into SnS₂ (Zribi 2019). It was 0.4 to 0.5 eV too small into BN from three dichalcogenides (Ulstrup 2019, Sushko 2020, Magorrian 2022), and 0.4 too large from MoSe₂ into PbI₂ (Xiao 2020). From WS₂ into GaS it is 0.97 eV, against 0.58 for stoichiometric GaS and 0.92 for a sulphur-poor film (Lu 2021). The least change below is a guess from those misses. No binding energy was checked.", "properties": {"barrier for electrons": {"bar": "unchecked", "least_change_taken_as_resolved": "0.6 eV"}}, "failed": {"barrier for holes": "an error in a change of 1.12 eV, against a bar of 0.35 and 1.07 for predicting no change, mostly through three doubtful measurements among nine"}}, "caution": "Some of these results are doubtful; see the notes after them.", "first": {"name": "PtTeS", "formula": "PtTeS", "structure_type": "octahedra, like CdI₂", "edges_against_the_facing_vacuum_eV": {"r2SCAN": {"valence": -6.576, "conduction": -5.498}, "HSE06": {"valence": -6.78, "conduction": -5.339}, "HSE06_with_spin_orbit_shift": {"valence": -6.597, "conduction": -5.367}}, "edges_in_this_cell's_zone": ["Γ", "K"], "gap_eV": 1.23, "least_direct_gap_eV": 1.786, "vacuum_rise_from_far_to_facing_side_eV": 1.621, "before_relaxing": {"symbols": ["S", "Pt", "Te"], "cell": [[3.4463, 0.0, 0.0], [-1.72315, 2.984583, 0.0], [0.0, 0.0, 17.243592]], "positions": [[-0.0, 1.989722, 7.0], [0.0, 0.0, 8.359818], [1.72315, 0.994861, 10.243592]]}, "relaxed": {"symbols": ["S", "Pt", "Te"], "cell": [[3.755893, 0.0, 0.0], [-1.877947, 3.252699, 0.0], [0.0, 0.0, 16.6527]], "positions": [[-0.0, 2.168466, 7.0], [-0.0, 0.0, 8.208981], [1.877947, 1.084233, 9.6527]]}}, "second": {"name": "InSe", "formula": "InSe", "structure_type": "like GaSe, with pairs of bonded cations", "edges_against_the_facing_vacuum_eV": {"r2SCAN": {"valence": -6.247, "conduction": -4.191}, "HSE06": {"valence": -6.51, "conduction": -4.098}, "HSE06_with_spin_orbit_shift": {"valence": -6.481, "conduction": -4.092}}, "edges_in_this_cell's_zone": ["0.26 Å⁻¹ from Γ", "Γ"], "gap_eV": 2.388, "least_direct_gap_eV": 2.426, "vacuum_rise_from_far_to_facing_side_eV": 0.0, "before_relaxing": {"symbols": ["Se", "In", "In", "Se"], "cell": [[4.0348, 0.0, 0.0], [-2.0174, 3.494239, 0.0], [0.0, 0.0, 19.238218]], "positions": [[0.0, 2.329493, 7.0], [0.0, 0.0, 8.199109], [0.0, 0.0, 11.039109], [0.0, 2.329493, 12.238218]]}, "relaxed": {"symbols": ["Se", "In", "In", "Se"], "cell": [[4.011502, 0.0, 0.0], [-2.005751, 3.474063, 0.0], [0.0, 0.0, 19.338105]], "positions": [[-0.0, 2.316042, 7.0], [-0.0, 0.0, 8.276036], [-0.0, 0.0, 11.062069], [-0.0, 2.316042, 12.338105]]}}, "alignment": "type I, with both carriers lowest in PtTeS", "barriers_from_first_into_second_eV": {"electron": 1.078, "hole": 0.08}, "stack": {"principal_strains": [[0.0132, 0.0132], [-0.0127, -0.0127]], "spacing_A": 3.312, "rigid_binding_meV_per_A2": 13.76, "rise_of_second_sheet_by_the_dipole_eV": -0.197, "before_relaxing": {"symbols": ["S", "Pt", "Te", "S", "Pt", "Te", "S", "Pt", "Te", "S", "Pt", "Te", "S", "Pt", "Te", "S", "Pt", "Te", "S", "Pt", "Te", "S", "Pt", "Te", "S", "Pt", "Te", "S", "Pt", "Te", "S", "Pt", "Te", "S", "Pt", "Te", "S", "Pt", "Te", "Se", "In", "In", "Se", "Se", "In", "In", "Se", "Se", "In", "In", "Se", "Se", "In", "In", "Se", "Se", "In", "In", "Se", "Se", "In", "In", "Se", "Se", "In", "In", "Se", "Se", "In", "In", "Se", "Se", "In", "In", "Se", "Se", "In", "In", "Se", "Se", "In", "In", "Se", "Se", "In", "In", "Se"], "cell": [[13.720302, 0.0, 0.0], [-6.860151, 11.882129, 0.0], [0.0, 0.0, 25.329805]], "positions": [[-1.583112, 9.444769, 9.6527], [-3.166223, 10.968119, 8.443719], [-3.693928, 8.835429, 7.0], [2.110815, 8.530759, 9.6527], [0.527704, 10.054109, 8.443719], [-0.0, 7.921419, 7.0], [5.804743, 7.616749, 9.6527], [4.221631, 9.140099, 8.443719], [3.693927, 7.007409, 7.0], [9.49867, 6.702739, 9.6527], [7.915559, 8.226089, 8.443719], [7.387854, 6.093399, 7.0], [-0.527704, 5.788729, 9.6527], [-2.110816, 7.312079, 8.443719], [-2.63852, 5.179389, 7.0], [3.166223, 4.874719, 9.6527], [1.583112, 6.39807, 8.443719], [1.055407, 4.265379, 7.0], [6.860151, 3.960709, 9.6527], [5.277039, 5.48406, 8.443719], [4.749335, 3.351369, 7.0], [10.554078, 3.0467, 9.6527], [8.970966, 4.57005, 8.443719], [8.443262, 2.437359, 7.0], [0.527704, 2.13269, 9.6527], [-1.055408, 3.65604, 8.443719], [12.137189, 1.523349, 7.0], [4.221631, 1.21868, 9.6527], [2.63852, 2.74203, 8.443719], [2.110815, 0.609339, 7.0], [7.915558, 0.30467, 9.6527], [6.332447, 1.82802, 8.443719], [-1.055408, 11.577459, 7.0], [4.749335, 11.272789, 9.6527], [10.026374, 0.91401, 8.443719], [2.638519, 10.663449, 7.0], [-5.277039, 10.358779, 9.6527], [0.0, 0.0, 8.443719], [6.332447, 9.749439, 7.0], [9.456868, 0.17, 18.329805], [10.600226, 2.150355, 17.053769], [10.600226, 2.150355, 14.267736], [9.456868, 0.17, 12.9917], [6.026792, 6.111065, 18.329805], [7.170151, 8.091419, 17.053769], [7.170151, 8.091419, 14.267736], [6.026792, 6.111065, 12.9917], [6.026792, 2.150355, 18.329805], [7.170151, 4.13071, 17.053769], [7.170151, 4.13071, 14.267736], [6.026792, 2.150355, 12.9917], [-0.833358, 10.071774, 18.329805], [7.170151, 0.17, 17.053769], [7.170151, 0.17, 14.267736], [-0.833358, 10.071774, 12.9917], [2.596717, 8.091419, 18.329805], [3.740076, 10.071774, 17.053769], [3.740076, 10.071774, 14.267736], [2.596717, 8.091419, 12.9917], [2.596717, 4.13071, 18.329805], [3.740075, 6.111065, 17.053769], [3.740075, 6.111065, 14.267736], [2.596717, 4.13071, 12.9917], [2.596717, 0.17, 18.329805], [3.740075, 2.150355, 17.053769], [3.740075, 2.150355, 14.267736], [2.596717, 0.17, 12.9917], [-0.833358, 6.111065, 18.329805], [0.31, 8.091419, 17.053769], [0.31, 8.091419, 14.267736], [-0.833358, 6.111065, 12.9917], [-0.833358, 2.150355, 18.329805], [0.31, 4.13071, 17.053769], [0.31, 4.13071, 14.267736], [-0.833358, 2.150355, 12.9917], [6.026792, 10.071774, 18.329805], [0.31, 0.17, 17.053769], [0.31, 0.17, 14.267736], [6.026792, 10.071774, 12.9917], [-4.263434, 8.091419, 18.329805], [-3.120075, 10.071774, 17.053769], [-3.120075, 10.071774, 14.267736], [-4.263434, 8.091419, 12.9917], [9.456868, 4.13071, 18.329805], [-3.120075, 6.111065, 17.053769], [-3.120075, 6.111065, 14.267736], [9.456868, 4.13071, 12.9917]]}, "relaxed": {"symbols": ["S", "Pt", "Te", "S", "Pt", "Te", "S", "Pt", "Te", "S", "Pt", "Te", "S", "Pt", "Te", "S", "Pt", "Te", "S", "Pt", "Te", "S", "Pt", "Te", "S", "Pt", "Te", "S", "Pt", "Te", "S", "Pt", "Te", "S", "Pt", "Te", "S", "Pt", "Te", "Se", "In", "In", "Se", "Se", "In", "In", "Se", "Se", "In", "In", "Se", "Se", "In", "In", "Se", "Se", "In", "In", "Se", "Se", "In", "In", "Se", "Se", "In", "In", "Se", "Se", "In", "In", "Se", "Se", "In", "In", "Se", "Se", "In", "In", "Se", "Se", "In", "In", "Se", "Se", "In", "In", "Se"], "cell": [[13.720302, 0.0, 0.0], [-6.860151, 11.882129, 0.0], [0.0, 0.0, 25.311744]], "positions": [[-1.592354, 9.436802, 9.596101], [-3.169244, 10.968466, 8.423732], [-3.697782, 8.837201, 7.009599], [2.100502, 8.538721, 9.585601], [0.523841, 10.056889, 8.411775], [-0.003368, 7.92394, 7.0], [5.802938, 7.62444, 9.610655], [4.222697, 9.144437, 8.420487], [3.702825, 7.01251, 7.00356], [9.499805, 6.688099, 9.606091], [7.915896, 8.225569, 8.426221], [7.395098, 6.093648, 7.007262], [-0.520974, 5.781643, 9.580581], [-2.113541, 7.309456, 8.410649], [-2.639303, 5.170701, 7.003611], [3.178225, 4.887452, 9.594212], [1.585041, 6.39882, 8.404203], [1.059191, 4.260068, 7.003485], [6.863192, 3.962181, 9.609609], [5.282239, 5.48803, 8.417536], [4.754533, 3.354703, 7.005379], [10.559801, 3.039269, 9.60948], [8.972741, 4.566578, 8.420411], [8.44175, 2.4348, 7.005794], [0.542773, 2.133184, 9.608469], [-1.052583, 3.650645, 8.414964], [12.136108, 1.515104, 7.010448], [4.224744, 1.220649, 9.614085], [2.643617, 2.742141, 8.420325], [2.10983, 0.61017, 7.013389], [7.904831, 0.307015, 9.608791], [6.331362, 1.828978, 8.421769], [-1.063207, 11.583956, 7.005329], [4.744465, 11.279737, 9.615193], [10.025189, 0.913781, 8.423355], [2.636917, 10.666702, 7.006512], [-5.278345, 10.354278, 9.61948], [0.001938, -0.001193, 8.430359], [6.335996, 9.750262, 7.014725], [9.456636, 0.169637, 18.31137], [10.597729, 2.15113, 17.004015], [10.596296, 2.153374, 14.216529], [9.461369, 0.168935, 12.910968], [6.027023, 6.110765, 18.311095], [7.169581, 8.090057, 17.002845], [7.167296, 8.091894, 14.213078], [6.026938, 6.10366, 12.910916], [6.025585, 2.150398, 18.311744], [7.169414, 4.129332, 17.00346], [7.167807, 4.128329, 14.216448], [6.027708, 2.149489, 12.906818], [-0.834352, 10.07376, 18.310304], [7.171897, 0.172426, 17.004447], [7.177123, 0.176764, 14.219549], [-0.824252, 10.078917, 12.925857], [2.597382, 8.090796, 18.309959], [3.740673, 10.072207, 17.005144], [3.748886, 10.076839, 14.219556], [2.603288, 8.082949, 12.936311], [2.594935, 4.128953, 18.310434], [3.740961, 6.108537, 17.00649], [3.747315, 6.103163, 14.22478], [2.588832, 4.122823, 12.927251], [2.594476, 0.170187, 18.310053], [3.741082, 2.149396, 17.004265], [3.743927, 2.142574, 14.218038], [2.59519, 0.172674, 12.903967], [-0.835687, 6.111081, 18.309832], [0.309603, 8.093025, 17.008779], [0.313115, 8.09713, 14.229484], [-0.838979, 6.116844, 12.942044], [-0.835836, 2.148533, 18.310366], [0.307384, 4.129835, 17.007562], [0.30705, 4.12387, 14.225233], [-0.843048, 2.151197, 12.913244], [6.026695, 10.071365, 18.309923], [0.30914, 0.170024, 17.002697], [0.308751, 0.168924, 14.211392], [6.029192, 10.0677, 12.902597], [-4.264977, 8.093099, 18.31023], [-3.120412, 10.073635, 17.004294], [-3.122591, 10.076453, 14.216055], [-4.262092, 8.099201, 12.911678], [9.454987, 4.130337, 18.311615], [-3.123757, 6.111385, 17.006399], [-3.132265, 6.114318, 14.2218], [9.451477, 4.135279, 12.911493]]}}, "notes_on_the_results": {"warnings": ["One barrier is too near zero for this method to settle the type of alignment."]}, "run_times": ["r²SCAN+rVV10 relaxation of a free sheet in VASP, on 8×8 k-points, 2 runs (3 to 4 atoms): 341 to 367 s each on 16 vCPUs (AMD EPYC, Intel Xeon).", "r²SCAN and HSE06 bands of a free sheet in VASP, on 12×12 k-points, 2 runs (3 to 4 atoms): 122 to 353 s each on 16 vCPUs (AMD EPYC).", "r²SCAN bands of a free sheet with spin–orbit coupling in VASP, on 24×24 k-points, 2 runs (3 to 4 atoms): 206 to 667 s each on 16 vCPUs (AMD EPYC, Intel Xeon).", "r²SCAN+rVV10 search for the stack's spacing in VASP, on 2×2 k-points (87 atoms): 742 s on 60 vCPUs (Intel Xeon).", "r²SCAN+rVV10 relaxation of the stack in VASP, on 2×2 k-points (87 atoms): 1,790 s on 60 vCPUs (Intel Xeon).", "r²SCAN+rVV10 energy and dipole of the stack in VASP, on 2×2 k-points (87 atoms): 1,525 s on 60 vCPUs (AMD EPYC).", "r²SCAN+rVV10 energy and dipole of the stack's lower sheet in VASP, on 2×2 k-points (39 atoms): 349 s on 60 vCPUs (Intel Xeon).", "r²SCAN+rVV10 energy and dipole of the stack's upper sheet in VASP, on 2×2 k-points (48 atoms): 430 s on 60 vCPUs (Intel Xeon)."]}